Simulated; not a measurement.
{"material": "amorphous AlLaO₃ on 4H-SiC", "family": "amorphous insulators on GaN and silicon carbide", "design": {"channel": "4H-SiC", "host": "La", "guest": "Al", "share": 0.5, "nitrogen": 0}, "what": "one cell of amorphous AlLaO₃", "formula": "Al21La21O63", "method": "Quenched from the melt with the learned potential PET-MAD, which also gave the vibrations, and relaxed with its cell in r²SCAN (our DFT code). The gap with vibrations is from one snapshot, so its difference from the gap at rest is noisy. A gap is at Γ. It passes over one filled level for every 20 anions, and up to as many empty ones that are spread over fewer than ten atoms. The optical permittivity is from r²SCAN in VASP.", "check_against_measurements": {"summary": "Barriers for holes were compared with 18 photoemission values from three groups, mostly of simple oxides on GaN. A change of insulator within one group's values was 0.63 eV off, against 1.03 eV for predicting no change, but among the metal oxides alone it was hardly better than predicting no change. Barriers for electrons failed the same check (1.6 eV off, no better than no change), and oxynitrides, the interface's own dipole and the other properties are unchecked.", "properties": {"barrier for holes": {"bar": "missed, with an error in a change of 0.63 eV, where 0.5 was allowed and predicting no change gives 1.03", "least_change_taken_as_resolved": "0.65 eV"}}, "failed": {"barrier for electrons": "an error in a change of 1.63 eV, against a bar of 0.50 and 1.60 for predicting no change"}}, "caveats": ["The hybrid's gaps of these glasses can miss those of real films by about 2 eV either way. Silica's is 9.9 eV against a measured 8.9 (Afanas'ev and Stesmans, 2000), and MgO's barriers on GaN are 2.3 eV for holes and 0.1 for electrons, against a measured 1.2 and 2.8 (Supardan and colleagues, 2019)."], "caution": "Some of these results are doubtful; see the notes after them.", "quench_ps": 13.8, "partly_crystallised": false, "density_g_cm3": 4.666, "optical_permittivity_zz": 3.313, "gap_ev": {"r2scan": 4.232, "hse06": 5.27, "dielectric_dependent_pbe0": 6.474, "dielectric_dependent_pbe0_with_vibrations": 6.23}, "cations": {"Al": {"anions_around": 4.0, "median_bond_angstrom": 1.766}, "La": {"anions_around": 6.619, "median_bond_angstrom": 2.482}}, "largest_force_left_ev_angstrom": 0.41, "structure_from_learned_potential": {"lattice_angstrom": [[11.663, 0.0, 0.0], [0.0, 11.663, 0.0], [0.0, 0.0, 11.663]], "sites_fractional": [["O", 0.7876, 0.6053, 0.2847], ["La", 0.9855, 0.6965, 0.6771], ["O", 0.9853, 0.7035, 0.1291], ["O", 0.941, 0.7859, 0.4809], ["O", 0.9566, 0.6587, 0.8883], ["O", 0.7847, 0.9359, 0.1747], ["Al", 0.8018, 0.4796, 0.6848], ["Al", 0.6473, 0.8616, 0.1801], ["La", 0.7608, 0.7175, 0.4581], ["Al", 0.3921, 0.0809, 0.0749], ["Al", 0.9933, 0.7648, 0.9903], ["Al", 0.53, 0.8871, 0.4495], ["Al", 0.4568, 0.4334, 0.0681], ["O", 0.7544, 0.5355, 0.8179], ["O", 0.259, 0.1542, 0.0279], ["O", 0.8067, 0.2987, 0.982], ["Al", 0.4985, 0.2327, 0.8784], ["O", 0.5701, 0.4716, 0.1649], ["O", 0.1698, 0.6123, 0.7858], ["La", 0.1729, 0.6391, 0.2146], ["O", 0.9912, 0.4792, 0.1995], ["O", 0.7649, 0.1529, 0.2686], ["La", 0.4347, 0.7314, 0.045], ["Al", 0.8384, 0.0248, 0.2873], ["O", 0.1135, 0.0155, 0.7769], ["O", 0.8347, 0.5863, 0.5855], ["O", 0.4203, 0.7813, 0.4621], ["O", 0.3783, 0.6805, 0.2322], ["O", 0.8039, 0.5598, 0.0574], ["La", 0.9193, 0.458, 0.9376], ["La", 0.976, 0.2463, 0.5775], ["Al", 0.4354, 0.6616, 0.366], ["O", 0.3307, 0.3695, 0.1174], ["La", 0.1307, 0.9903, 0.1617], ["O", 0.638, 0.9367, 0.8163], ["O", 0.8803, 0.865, 0.9733], ["O", 0.3329, 0.7688, 0.8429], ["O", 0.1578, 0.8314, 0.6092], ["Al", 0.8446, 0.9905, 0.0429], ["O", 0.4796, 0.1554, 0.1712], ["La", 0.3566, 0.1541, 0.6199], ["O", 0.7638, 0.1752, 0.5824], ["La", 0.7526, 0.7178, 0.9168], ["La", 0.5239, 0.4281, 0.4894], ["O", 0.3358, 0.9409, 0.0648], ["La", 0.6595, 0.2759, 0.1528], ["O", 0.6283, 0.8592, 0.5607], ["Al", 0.0613, 0.3731, 0.2839], ["O", 0.6757, 0.4043, 0.6423], ["O", 0.4672, 0.5932, 0.664], ["Al", 0.2074, 0.296, 0.0664], ["O", 0.7256, 0.0779, 0.9882], ["O", 0.6379, 0.2187, 0.8055], ["La", 0.552, 0.5056, 0.818], ["O", 0.2377, 0.6432, 0.0351], ["O", 0.1832, 0.4536, 0.3312], ["O", 0.0041, 0.3148, 0.4097], ["O", 0.577, 0.6063, 0.3676], ["O", 0.865, 0.1304, 0.7995], ["O", 0.2638, 0.0685, 0.2796], ["Al", 0.6454, 0.5898, 0.2261], ["O", 0.3575, 0.5588, 0.4456], ["O", 0.3981, 0.2917, 0.7859], ["O", 0.2002, 0.0606, 0.5422], ["O", 0.3934, 0.9822, 0.7175], ["O", 0.4776, 0.0933, 0.939], ["Al", 0.2492, 0.4513, 0.4628], ["La", 0.337, 0.2454, 0.2885], ["Al", 0.1151, 0.9761, 0.633], ["La", 0.2193, 0.4066, 0.7775], ["O", 0.171, 0.8305, 0.2728], ["O", 0.9705, 0.0686, 0.0516], ["Al", 0.6632, 0.255, 0.6578], ["La", 0.287, 0.6673, 0.6237], ["O", 0.9766, 0.0063, 0.5774], ["Al", 0.9446, 0.9315, 0.4493], ["O", 0.919, 0.3932, 0.7227], ["Al", 0.6006, 0.9997, 0.945], ["O", 0.1241, 0.8216, 0.9442], ["O", 0.5988, 0.8798, 0.3188], ["O", 0.7975, 0.9709, 0.426], ["Al", 0.7646, 0.1915, 0.8909], ["La", 0.0401, 0.1631, 0.8817], ["O", 0.5668, 0.7001, 0.8697], ["Al", 0.2082, 0.6992, 0.9015], ["O", 0.8313, 0.7965, 0.7239], ["O", 0.1351, 0.2519, 0.7112], ["O", 0.1873, 0.4972, 0.5901], ["O", 0.9852, 0.9962, 0.3172], ["O", 0.5672, 0.3006, 0.3457], ["O", 0.4574, 0.0195, 0.4614], ["La", 0.5094, 0.8151, 0.722], ["O", 0.1238, 0.3465, 0.9505], ["O", 0.5353, 0.3284, 0.9867], ["O", 0.5759, 0.907, 0.056], ["La", 0.2671, 0.9241, 0.4125], ["La", 0.6317, 0.128, 0.4218], ["Al", 0.8919, 0.5903, 0.1759], ["O", 0.4337, 0.5389, 0.9684], ["O", 0.3365, 0.3282, 0.4814], ["O", 0.1321, 0.2722, 0.1938], ["La", 0.2767, 0.9591, 0.8718], ["O", 0.6308, 0.7151, 0.1434], ["O", 0.5397, 0.2319, 0.5777], ["La", 0.7865, 0.976, 0.6751]]}, "structure_after_r2scan": {"lattice_angstrom": [[11.908, 0.082, 0.54], [0.082, 11.782, -0.126], [0.54, -0.126, 11.42]], "sites_fractional": [["O", 0.7775, 0.6067, 0.2731], ["La", 0.9848, 0.6711, 0.6248], ["O", 0.9668, 0.68, 0.1042], ["O", 0.9557, 0.7523, 0.4366], ["O", 0.937, 0.6614, 0.8578], ["O", 0.7786, 0.9286, 0.1699], ["Al", 0.7821, 0.4772, 0.6676], ["Al", 0.6468, 0.8558, 0.1761], ["La", 0.7606, 0.7273, 0.4514], ["Al", 0.3916, 0.0728, 0.0911], ["Al", 0.9735, 0.7546, 0.9734], ["Al", 0.5291, 0.8881, 0.464], ["Al", 0.4921, 0.4237, 0.0851], ["O", 0.7486, 0.535, 0.8127], ["O", 0.2662, 0.1462, 0.0484], ["O", 0.8396, 0.2869, 0.9326], ["Al", 0.5186, 0.2337, 0.8933], ["O", 0.6021, 0.4628, 0.1736], ["O", 0.1864, 0.5785, 0.8298], ["La", 0.1526, 0.6714, 0.2494], ["O", 0.005, 0.5228, 0.2636], ["O", 0.7766, 0.143, 0.2618], ["La", 0.4357, 0.7384, 0.0587], ["Al", 0.8236, 0.003, 0.2955], ["O", 0.1222, 0.014, 0.7682], ["O", 0.8103, 0.5805, 0.5651], ["O", 0.4169, 0.7916, 0.4924], ["O", 0.3606, 0.7293, 0.2659], ["O", 0.8594, 0.4599, 0.0885], ["La", 0.9286, 0.4695, 0.89], ["La", 0.966, 0.2422, 0.5692], ["Al", 0.4256, 0.6791, 0.3845], ["O", 0.3647, 0.3493, 0.1085], ["La", 0.0588, 0.1366, 0.2188], ["O", 0.6487, 0.943, 0.8125], ["O", 0.8732, 0.8634, 0.959], ["O", 0.3233, 0.7698, 0.8559], ["O", 0.1327, 0.7999, 0.6371], ["Al", 0.8503, 0.9899, 0.0388], ["O", 0.4395, 0.106, 0.2284], ["La", 0.3462, 0.1324, 0.6303], ["O", 0.7671, 0.1818, 0.5603], ["La", 0.7481, 0.7471, 0.8523], ["La", 0.5035, 0.4312, 0.5042], ["O", 0.3437, 0.9325, 0.0832], ["La", 0.7401, 0.3105, 0.1182], ["O", 0.6195, 0.8547, 0.5697], ["Al", 0.0746, 0.399, 0.2909], ["O", 0.6595, 0.4002, 0.642], ["O", 0.4144, 0.5234, 0.6853], ["Al", 0.2409, 0.2965, 0.0472], ["O", 0.7431, 0.0806, 0.9765], ["O", 0.6469, 0.2045, 0.7927], ["La", 0.5432, 0.5075, 0.8256], ["O", 0.2456, 0.6627, 0.0698], ["O", 0.1929, 0.4598, 0.346], ["O", 0.0105, 0.289, 0.3718], ["O", 0.5614, 0.6152, 0.3737], ["O", 0.883, 0.1263, 0.7551], ["O", 0.2124, 0.1126, 0.3139], ["Al", 0.6398, 0.5935, 0.2346], ["O", 0.3475, 0.5752, 0.4604], ["O", 0.4154, 0.2983, 0.8194], ["O", 0.2379, 0.0062, 0.5432], ["O", 0.3766, 0.0072, 0.7751], ["O", 0.5014, 0.1057, 0.9737], ["Al", 0.2405, 0.4748, 0.482], ["La", 0.3232, 0.27, 0.3017], ["Al", 0.1217, 0.9498, 0.6257], ["La", 0.2484, 0.3994, 0.7553], ["O", 0.1444, 0.8472, 0.3459], ["O", 0.9708, 0.0732, 0.0404], ["Al", 0.6533, 0.249, 0.6398], ["La", 0.2852, 0.6793, 0.6534], ["O", 0.0017, 0.9767, 0.5452], ["Al", 0.0069, 0.8916, 0.4097], ["O", 0.9064, 0.4005, 0.6868], ["Al", 0.6162, 0.0064, 0.9512], ["O", 0.1105, 0.7984, 0.9453], ["O", 0.5878, 0.8879, 0.3188], ["O", 0.7918, 0.9388, 0.4298], ["Al", 0.7773, 0.1787, 0.8567], ["La", 0.042, 0.172, 0.8601], ["O", 0.5578, 0.7063, 0.8468], ["Al", 0.2113, 0.6864, 0.9289], ["O", 0.8292, 0.7949, 0.6732], ["O", 0.1247, 0.2542, 0.6886], ["O", 0.1556, 0.5377, 0.5974], ["O", 0.9702, 0.977, 0.291], ["O", 0.5127, 0.3089, 0.3408], ["O", 0.4633, 0.0218, 0.4821], ["La", 0.4952, 0.8543, 0.7398], ["O", 0.16, 0.3257, 0.9299], ["O", 0.5799, 0.33, 0.9895], ["O", 0.5867, 0.9028, 0.0518], ["La", 0.3085, 0.9448, 0.3461], ["La", 0.5896, 0.1392, 0.3711], ["Al", 0.8992, 0.571, 0.1825], ["O", 0.4626, 0.5435, 0.0093], ["O", 0.3141, 0.3502, 0.5161], ["O", 0.1425, 0.3187, 0.1719], ["La", 0.233, 0.9523, 0.9171], ["O", 0.6222, 0.7108, 0.1461], ["O", 0.5311, 0.2281, 0.5694], ["La", 0.7926, 0.982, 0.6284]]}, "notes_on_the_results": {"known_limit": "Against 12 measured cases on GaN and SiC, ten of this method's conduction edges were within about 0.8 eV, as often high as low. MgO's was about 3 eV too low, and that of an oxide of Al and Ti 1.5 eV too high. So a change in the barrier for electrons between insulators was no better than predicting none. "}, "run_times": ["r²SCAN and HSE06 on the channel's crystal in our DFT code (8 atoms): 8 s on 16 vCPUs (Intel Xeon).", "melt, quench and vibrations of the glass with PET-MAD, 6 runs (105 atoms): 854 to 948 s each on 4 vCPUs (Intel Xeon).", "r²SCAN relaxation of the glass in our DFT code, 6 runs (105 atoms): 147 to 746 s each on 16 vCPUs (AMD EPYC, Intel Xeon).", "levels of the glass in our DFT code, once with HSE06 and twice with dielectric-dependent PBE0, 6 runs (105 atoms): 318 to 396 s each on 16 vCPUs (AMD EPYC, Intel Xeon).", "melt and quench of the insulator on the channel with PET-MAD, 10 runs (280 atoms): 1,073 to 2,052 s each on 16 vCPUs (AMD EPYC, Intel Xeon).", "r²SCAN relaxation of the stack in our DFT code, 10 runs (376 atoms): 181 to 873 s each on 16 vCPUs (AMD EPYC, Intel Xeon)."]}